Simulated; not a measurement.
{"material": "amorphous Ta₂O₅", "defect": "C in place of O", "method": "These results are calculated by density functional theory, in the hybrid HSE06 unless a key names another functional. The film is modelled by 6 periodic cells, with no surface, which were chosen from 8 for a low energy and a wide gap. First the learned potential PET-MAD-S 1.6 quenched them from the melt at about 70 K/ps, with springs to keep hot anions from pairing. r²SCAN then aged each by keeping whichever of over 100 local disturbances lowered it, and r²SCAN+rVV10 relaxed it to zero stress. Plain r²SCAN then relaxed its atoms once more. Each site is a random O atom of a cell. The film only relaxes about the defect, and isn't melted or annealed with it, so an impurity that was there during growth may be bonded otherwise. Our plane-wave PAW DFT code relaxed each charge at fixed volume and spin, first in r²SCAN (500 eV) from distorted starts and from the neighbouring charges' structures, and then in HSE06 (450 eV) from the best of those, at Γ. Spin–orbit coupling and zero-point motion are left out. Charged cells have Kumagai and Oba's correction, and vertical levels that of Gake et al., both in our own code, with the film's dielectric constants from perturbation theory in r²SCAN, at Γ in one to three of its cells.", "known_error": "In our tests, mostly on vacancies, H and main-group guests in oxides and nitrides, a site's thermodynamic level in HSE06 moved by 0.05 eV in VASP at the same structures (root mean square), by 0.2 in a cell four times as large, and by 0.2 with 60% more starts, which moved a mean of six sites by 0.1. Most hardly moved, and a few by 1 eV or more. Those starts moved HSE06's vertical levels by 0.4 eV, and formation energies in both HSE06 and r²SCAN by 0.2, apart from two sites in Si₃N₄. Where we compared them, HSE06's gaps of such cells lay from about 1.5 eV under measured ones (SiO₂ and AlN) to about 1 over (Nb₂O₅), so whether a level near an edge is in a real film's gap isn't settled.", "check_against_measurements": "In HSE06, eleven vertical levels in amorphous oxides were 0.9 eV from measured absorption, photoemission and detrapping energies (root mean square), which misses our bar of 0.6, though an absorption also has the attraction that these leave out. The error in a change was 1.2 eV, against 2.1 for predicting none. HSE06's thermodynamic levels in two silicate glasses failed against redox potentials in melts: under 80% of pairs were in order, and changes were worse than predicting none. A melt compensates each charge and these cells don't, and the errors follow the defect's charge, by about 1 eV for each unit.", "definitions": "A level is the Fermi level at which two relaxed charges are equal in energy, whatever barrier lies between them. A vertical level keeps the atoms of its first charge, and has no attraction between electron and hole. Each method's edges are its own highest filled and lowest empty levels of the same cell with nothing added. They can be tail states, and they and the film's own traps can lie on the miscoordinated atoms that a fast quench leaves. U is the level at which a charge gains an electron less that at which it loses one. It is given only at sites where every carrier is on or beside the defect, so its mean needn't be the difference of the mean levels. A carrier counts as spread if under about half of it lies in a sphere of 15 atoms' volume. So small a cell can't hold a shallow, hydrogen-like state. A state with no unpaired electron is spin-restricted. Each method has its own state of each charge, which is the lowest that it found, except that one with a spread carrier has to be 0.7 eV lower to count, and one with a carrier trapped elsewhere 0.5 eV. Charges that weren't tried can be lower, as the film itself can trap further carriers. A bond is any contact within 0.45 Å of the covalent radii's sum that no third atom bridges at over 80°. Formation energies have the Fermi level at the method's own valence edge, and exchange atoms with graphite and O₂ molecules. They leave out what the glass itself gained, where undoing the defect shows a gain. An atom's spin or share is that in its Voronoi cell.", "charges_tried": ["+2", "+1", "0", "−1", "−2"], "site": "3 of 6", "place_angstrom": [2.39, 8.75, 6.8], "bonds_of_the_O_that_was_there_in_r2scan": "Ta at 1.85, Ta at 1.89 Å", "the_host_cells_atoms_by_number_of_bonds_in_r2scan": {"O": {"2": 53, "3": 22}, "Ta": {"5": 11, "6": 16, "7": 3}}, "structure_before_relaxing_made_from_the_r2scan_host": {"lattice_angstrom": [[11.624, -0.407, 0.183], [-0.397, 11.579, -0.076], [0.184, -0.077, 10.814]], "positions_angstrom": {"O1": [2.91, 5.74, 5.23], "O2": [9.47, 3.87, 9.41], "O3": [9.46, 6.57, 5.04], "O4": [4.05, 11.35, 11.11], "O5": [1.87, 8.79, 4.01], "O6": [4.8, 4.68, 3.79], "O7": [8.58, 9.22, 6.25], "O8": [9.9, 10.97, 2.96], "O9": [0.18, 5.49, 5.6], "O10": [2.19, 9.93, 1.69], "O11": [-0.23, 8.32, 6.18], "O12": [9.39, 3.57, 1.46], "O13": [-0.16, 4.14, 3.32], "O14": [2.23, 11.22, 5.72], "O15": [3.24, 1.93, 1.43], "O16": [4.48, 6.99, 6.96], "O17": [4.44, 8.81, 9.88], "O18": [5.48, 8.97, 5.09], "O19": [1.56, 3.87, 1.14], "O20": [4.92, 6.21, 9.63], "O21": [5.24, 0.93, 8.6], "O22": [9.74, 9.31, 0.92], "O23": [8.48, 1.84, 3.33], "O24": [10.16, 2.31, 7.24], "O25": [7.59, 8.34, 3.46], "O26": [4.18, 1.59, 3.75], "O27": [10.09, -0.37, 7.92], "O28": [4.41, 3.44, 9.27], "O29": [1.49, 6.33, 2.96], "O30": [11.2, 1.51, 1.53], "O31": [-0.09, 6.08, 8.19], "O32": [5.13, 4.33, 6.66], "O33": [-0.27, 8.4, 2.58], "O34": [5.94, 2.55, 2.35], "O35": [7.23, 10.84, 2.43], "O36": [6.73, 3.68, 8.77], "O37": [1.76, 13.21, -1.05], "O38": [2.32, 7.27, 9.05], "O39": [6.88, 7.98, 7.79], "O40": [6.9, 8.16, 10.64], "O41": [7.65, 4.67, 3.51], "O42": [7.25, 4.02, 0.59], "O43": [9.58, 0.05, 10.85], "O44": [4.47, 10.83, 3.06], "O45": [11.07, 4.9, 0.4], "O46": [9.02, 6.4, 2.07], "O47": [0.69, 7.58, 11.17], "O48": [9.08, 4.74, 6.98], "O49": [6.99, 10.84, 4.9], "O50": [8.37, 1.56, 9.04], "O51": [4.29, 4.05, 0.85], "O52": [3.9, 2.04, 6.41], "O53": [9.53, 7.35, 7.84], "O54": [-0.35, 10.74, 5.89], "O55": [5.95, 5.96, 11.87], "O56": [0.88, 0.93, 7.91], "O57": [3.18, -1.08, 8.9], "O58": [7.08, 11.04, 7.51], "O59": [3.07, 7.34, 1.13], "O60": [5.25, 8.53, 2.11], "O61": [0.72, -0.31, 0.19], "O62": [7.61, 5.75, 9.79], "O63": [0.04, 9.92, 8.49], "O64": [0.96, 2.04, 5.49], "O65": [4.92, 9.73, 7.63], "O66": [6.52, 6.42, 5.03], "O67": [2.02, 0.41, 3.39], "O68": [6.92, -0.78, 10.13], "O69": [1.96, 4.55, 9.61], "O70": [7.03, 2.34, 6.74], "O71": [9.84, 0.5, 5.37], "O72": [8.9, 9.35, 9.11], "O73": [9.72, 6.78, 10.38], "O74": [2.49, 3.43, 3.85], "Ta75": [10.29, 7.63, 1.27], "Ta76": [10.3, 11.22, 1.13], "Ta77": [0.98, 6.12, 9.67], "Ta78": [8.75, 0.09, 3.91], "Ta79": [5.81, 4.73, 10.26], "Ta80": [4.82, 5.68, 5.52], "Ta81": [10.14, 9.24, 7.38], "Ta82": [10.43, 6.03, 6.7], "Ta83": [1.26, 9.54, 5.57], "Ta84": [11.37, 3.35, 1.74], "Ta85": [1.44, 5.05, 4.26], "Ta86": [9.15, 4.9, 10.83], "Ta87": [5.32, 2.56, 7.62], "Ta88": [5.12, -0.74, 9.55], "Ta89": [1.64, 8.18, 2.1], "Ta90": [2.95, 3.08, 10.59], "Ta91": [7.98, 7.63, 9.27], "Ta92": [4.91, 7.6, 0.51], "Ta93": [6.03, 9.7, 3.36], "Ta94": [8.53, -0.27, 9.2], "Ta95": [7.65, 3.27, 2.39], "Ta96": [1.54, -0.26, 9.19], "Ta97": [6.67, 9.5, 6.53], "Ta98": [4.18, 3.25, 2.73], "Ta99": [2.67, 1.37, 5.02], "Ta100": [3.47, 0.06, 2.2], "Ta101": [11.16, 0.83, 6.7], "Ta102": [8.04, 6.6, 3.88], "Ta103": [8.47, 3.08, 7.84], "Ta104": [3.69, 8.22, 8.07], "C105": [2.39, 8.75, 6.8]}}, "gap_in_hse06_ev": 4.79, "gap_in_r2scan_ev": 3.71, "levels": [{"charges": "+2/+1", "above_valence_edge_in_hse06_ev": 3.62, "below_conduction_edge_in_hse06_ev": 1.17, "above_valence_edge_in_r2scan_ev": 2.71}, {"charges": "+1/0", "above_valence_edge_in_hse06_ev": 3.57, "below_conduction_edge_in_hse06_ev": 1.22, "above_valence_edge_in_r2scan_ev": 2.78, "notes_on_hse06": ["Here neither charge is the lowest anywhere in the gap."]}, {"charges": "0/−1", "above_valence_edge_in_hse06_ev": 3.75, "below_conduction_edge_in_hse06_ev": 1.04, "above_valence_edge_in_r2scan_ev": 2.85, "notes_on_hse06": ["Here neither charge is the lowest anywhere in the gap."]}, {"charges": "−1/−2", "above_valence_edge_in_hse06_ev": 3.37, "below_conduction_edge_in_hse06_ev": 1.42, "above_valence_edge_in_r2scan_ev": 2.59}, {"charges": "+2/0", "above_valence_edge_in_hse06_ev": 3.6, "below_conduction_edge_in_hse06_ev": 1.2, "above_valence_edge_in_r2scan_ev": 2.74}, {"charges": "0/−2", "above_valence_edge_in_hse06_ev": 3.56, "below_conduction_edge_in_hse06_ev": 1.23, "above_valence_edge_in_r2scan_ev": 2.72}, {"charges": "+2/−2", "above_valence_edge_in_hse06_ev": 3.58, "below_conduction_edge_in_hse06_ev": 1.21, "above_valence_edge_in_r2scan_ev": 2.73}], "vertical_levels": [{"from_charge": "+1", "to_charge": "+2", "above_valence_edge_in_hse06_ev": 1.87, "below_conduction_edge_in_hse06_ev": 2.92}, {"from_charge": "+1", "to_charge": "0", "above_valence_edge_in_hse06_ev": 4.52, "below_conduction_edge_in_hse06_ev": 0.27}, {"from_charge": "0", "to_charge": "+1", "above_valence_edge_in_hse06_ev": 2.24, "below_conduction_edge_in_hse06_ev": 2.55}, {"from_charge": "−1", "to_charge": "0", "above_valence_edge_in_hse06_ev": 2.21, "below_conduction_edge_in_hse06_ev": 2.58}, {"from_charge": "−1", "to_charge": "−2", "above_valence_edge_in_hse06_ev": 4.25, "below_conduction_edge_in_hse06_ev": 0.54}, {"from_charge": "−2", "to_charge": "−1", "above_valence_edge_in_hse06_ev": 2.46, "below_conduction_edge_in_hse06_ev": 2.33}], "u_by_charge_in_hse06_ev": {"+1": -0.05, "0": 0.18, "−1": -0.38}, "states_in_hse06": [{"charge": "+2", "unpaired_electrons": 0, "carriers": "on or beside the defect", "lowest_of_the_charges_tried_at_fermi_levels": "below 3.58 eV", "formation_energy_in_r2scan_ev": 2.09, "correction_included_in_hse06_ev": 0.19, "bonds_of_the_added_C": "O at 1.41, O at 1.43, Ta at 2.19, Ta at 2.25 Å", "new_bonds_between_anions": ["O57–C105 at 1.43 Å", "O65–C105 at 1.41 Å"], "other_minima": [{"uncorrected_energy_over_this_in_hse06_ev": 0.12, "unpaired_electrons": 0}], "unpaired_electrons_tried_in_either_method": [0, 2], "starts": {"HSE06": 2, "r²SCAN": 14}, "largest_force_ev_per_angstrom": 0.03, "relaxed_positions_of_atoms_that_moved_over_0.15_angstrom": {"O1": [2.92, 5.06, 5.67], "O4": [3.87, 11.25, 11.0], "O5": [2.04, 8.8, 4.48], "O6": [4.66, 4.7, 3.68], "O10": [2.32, 9.89, 1.99], "O11": [-0.09, 8.36, 6.49], "O13": [-0.04, 4.3, 3.24], "O14": [2.18, 11.34, 5.81], "O16": [4.33, 7.04, 6.51], "O22": [10.13, 9.27, 1.07], "O27": [9.89, -0.42, 7.91], "O28": [4.38, 3.56, 9.15], "O29": [2.11, 6.31, 3.41], "O31": [-0.23, 5.99, 8.12], "O32": [5.43, 4.35, 6.64], "O33": [0.2, 7.94, 2.34], "O37": [1.98, 13.15, -1.19], "O38": [2.46, 6.88, 8.69], "O39": [6.54, 8.0, 7.87], "O43": [9.63, -0.1, 10.89], "O44": [4.63, 10.91, 2.94], "O46": [9.18, 6.45, 2.08], "O47": [0.55, 7.61, 10.51], "O54": [-0.29, 10.75, 6.13], "O56": [0.57, 1.01, 8.24], "O57": [3.03, -1.19, 8.74], "O58": [6.68, 10.75, 7.85], "O61": [0.87, -0.17, 0.33], "O63": [-0.07, 10.02, 8.67], "O64": [0.97, 2.03, 5.65], "O65": [4.33, 9.66, 7.47], "O68": [6.87, -0.58, 10.39], "O69": [1.81, 4.32, 9.55], "O73": [9.52, 6.82, 10.4], "O74": [2.44, 3.25, 3.82], "Ta75": [10.52, 7.51, 1.07], "Ta77": [0.99, 6.06, 9.45], "Ta80": [4.86, 5.53, 5.43], "Ta81": [10.16, 9.23, 7.56], "Ta83": [1.41, 9.62, 5.99], "Ta85": [1.54, 4.93, 4.45], "Ta89": [2.0, 8.14, 2.57], "Ta94": [8.49, -0.3, 9.35], "Ta96": [1.51, -0.15, 9.32], "Ta104": [4.14, 7.73, 8.21], "C105": [2.94, 9.47, 7.62]}}, {"charge": "+1", "unpaired_electrons": 1, "carriers": "on or beside the defect", "formation_energy_in_r2scan_ev": 4.79, "correction_included_in_hse06_ev": 0.06, "bonds_of_the_added_C": "O at 1.39, Ta at 2.11, Ta at 2.23 Å", "new_bonds_between_anions": ["O57–C105 at 1.39 Å"], "atoms_with_most_spin": [{"atom": "C105", "spin": 0.61}, {"atom": "Ta83", "spin": 0.12, "from_the_added_atom_angstrom": 2.1, "bonds": "O at 1.86, O at 1.92, O at 2.02, O at 2.03, C at 2.11 Å"}], "other_minima": [{"uncorrected_energy_over_this_in_hse06_ev": 0.71, "unpaired_electrons": 1}], "unpaired_electrons_tried_in_either_method": [1, 3], "starts": {"HSE06": 2, "r²SCAN": 21}, "largest_force_ev_per_angstrom": 0.013, "relaxed_positions_of_atoms_that_moved_over_0.15_angstrom": {"O1": [2.92, 5.1, 5.65], "O4": [3.79, 11.2, 10.98], "O5": [2.05, 8.69, 4.47], "O6": [4.66, 4.67, 3.67], "O10": [2.27, 9.85, 1.99], "O11": [-0.2, 8.34, 6.38], "O13": [-0.05, 4.24, 3.24], "O16": [4.39, 7.05, 6.54], "O20": [4.92, 6.29, 9.5], "O22": [10.16, 9.25, 1.05], "O28": [4.39, 3.54, 9.13], "O29": [2.05, 6.23, 3.37], "O31": [-0.19, 6.01, 8.1], "O32": [5.43, 4.33, 6.6], "O33": [0.17, 7.9, 2.37], "O37": [2.01, 13.13, -1.22], "O38": [2.48, 6.9, 8.68], "O39": [6.7, 7.94, 7.84], "O43": [9.62, -0.12, 10.88], "O44": [4.62, 10.89, 2.88], "O47": [0.58, 7.61, 10.52], "O51": [4.29, 3.98, 0.71], "O54": [-0.32, 10.76, 6.07], "O56": [0.63, 1.06, 8.18], "O57": [3.03, -1.19, 8.56], "O60": [5.18, 8.47, 2.23], "O61": [0.86, -0.15, 0.27], "O63": [-0.07, 10.04, 8.64], "O66": [6.48, 6.39, 4.83], "O69": [1.83, 4.34, 9.53], "O73": [9.55, 6.82, 10.4], "O74": [2.45, 3.23, 3.81], "Ta75": [10.54, 7.49, 1.07], "Ta77": [1.02, 6.06, 9.45], "Ta80": [4.85, 5.53, 5.42], "Ta83": [1.33, 9.6, 5.93], "Ta85": [1.52, 4.88, 4.45], "Ta89": [1.98, 8.09, 2.59], "Ta104": [4.12, 7.83, 8.19], "C105": [2.54, 9.31, 7.63]}}, {"charge": "0", "unpaired_electrons": 0, "carriers": "on or beside the defect", "formation_energy_in_r2scan_ev": 7.58, "bonds_of_the_added_C": "O at 1.43, Ta at 1.95, Ta at 2.06 Å", "new_bonds_between_anions": ["O14–C105 at 1.43 Å"], "other_minima": [{"uncorrected_energy_over_this_in_hse06_ev": 0.42, "unpaired_electrons": 2}], "unpaired_electrons_tried_in_either_method": [0, 2], "starts": {"HSE06": 2, "r²SCAN": 23}, "largest_force_ev_per_angstrom": 0.048, "relaxed_positions_of_atoms_that_moved_over_0.15_angstrom": {"O1": [2.89, 5.82, 5.01], "O4": [4.19, 11.26, 11.31], "O5": [1.95, 8.43, 3.88], "O6": [4.81, 4.43, 4.02], "O14": [2.32, 10.97, 6.51], "O15": [3.15, 1.78, 1.52], "O16": [4.24, 7.12, 6.87], "O19": [1.36, 3.63, 1.01], "O21": [5.29, 0.98, 8.76], "O26": [3.8, 1.51, 3.87], "O29": [1.3, 6.27, 2.63], "O30": [11.0, 1.46, 1.64], "O32": [4.92, 4.35, 6.82], "O34": [5.85, 2.41, 2.45], "O38": [2.19, 7.38, 8.88], "O44": [4.6, 10.91, 3.1], "O51": [4.2, 4.0, 0.99], "O52": [4.04, 1.88, 6.56], "O57": [3.21, -1.11, 9.08], "O64": [1.19, 1.84, 5.53], "O65": [5.03, 9.83, 7.69], "O67": [2.3, -0.42, 4.08], "O69": [2.05, 4.64, 9.7], "O71": [9.96, 0.67, 5.27], "O74": [2.36, 3.68, 3.52], "Ta83": [1.16, 9.57, 5.17], "Ta84": [11.22, 3.31, 1.74], "Ta85": [1.37, 5.18, 4.07], "Ta87": [5.4, 2.61, 7.76], "Ta99": [2.81, 0.97, 5.45], "Ta104": [3.55, 8.46, 7.97], "C105": [2.53, 9.55, 6.56]}}, {"charge": "−1", "unpaired_electrons": 1, "carriers": "on or beside the defect", "formation_energy_in_r2scan_ev": 10.43, "correction_included_in_hse06_ev": 0.06, "bonds_of_the_added_C": "Ta at 1.92, Ta at 1.97 Å", "atoms_with_most_spin": [{"atom": "C105", "spin": 0.72}], "unpaired_electrons_tried_in_either_method": [1], "starts": {"HSE06": 1, "r²SCAN": 15}, "largest_force_ev_per_angstrom": 0.014, "relaxed_positions_of_atoms_that_moved_over_0.15_angstrom": {"O5": [1.98, 8.67, 4.02], "O38": [2.4, 7.15, 9.15], "Ta104": [3.78, 8.09, 8.11]}}, {"charge": "−2", "unpaired_electrons": 0, "lowest_of_the_charges_tried_at_fermi_levels": "above 3.58 eV", "formation_energy_in_r2scan_ev": 13.02, "correction_included_in_hse06_ev": 0.26, "bonds_of_the_added_C": "Ta at 1.84, Ta at 1.89 Å", "unpaired_electrons_tried_in_either_method": [0], "starts": {"HSE06": 1, "r²SCAN": 7}, "largest_force_ev_per_angstrom": 0.041, "relaxed_positions_of_atoms_that_moved_over_0.15_angstrom": {"O1": [2.88, 5.59, 5.24], "O5": [2.1, 8.61, 3.99], "O38": [2.42, 7.11, 9.12], "O57": [3.18, -0.88, 8.95], "C105": [2.3, 8.79, 6.92]}}]}